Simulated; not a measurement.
{"formula": "Nb2MoO8", "space_group": "P1", "property": "Seebeck coefficient against doping and temperature", "of": {"carriers": "electrons"}, "method": {"name": "Boltzmann equation at a constant relaxation time, on HSE06's bands with spin–orbit coupling, as our own script fitted them to its levels and r²SCAN's", "program": "The DFT code and BoltzTraP2 26.3.1", "known_error": "In our only tests with gaps over 1 eV in r²SCAN, on three oxides and TiCoSb, whose gaps reach 2.2 eV, it fell short of all 14 measured coefficients, typically by a third. Our checks add no k-points between the lines that a note describes, so a value can occasionally be off by several times what they show, above all where many bands cross near an edge, as in a supercell."}, "notes": ["Each mass is that of one parabolic band with as many electrons and the same conductivity or Seebeck coefficient.", "The values without an axis are for grains of all orientations side by side. In so low a symmetry the axes are the conductivity's principal ones, which are found anew at each doping and temperature.", "While one sign of carrier conducts, the coefficient depends on how the relaxation time changes with energy, and not on its length. The second set of values has scattering in proportion to the density of states, which in doped crystals missed measurements by more, nearly always falling short, and sometimes had the wrong sign.", "Doping only moves the Fermi level in the static crystal's bands, which is crude at 10²¹ per cm³. Phonon drag and polarons are left out, and whether the crystal can be so doped or so heated isn't calculated.", "The remaining notes are on the crystal's structure and ground state.", "The gap in r²SCAN is typically 20 to 30% too narrow, by our tests."], "caution": "Some of these results are doubtful; see the notes after them.", "values": {"net_doping_per_cm3": [1e+18, 1e+19, 1e+20, 1e+21], "seebeck_coefficient_microvolt_per_K": {"300 K": [-521, -325, -148, -52], "600 K": [-631, -433, -245, -118], "900 K": [-715, -517, -325, -171]}, "seebeck_coefficient_with_scattering_by_density_of_states_microvolt_per_K": {"300 K": [-460, -264, -89, -7], "600 K": [-553, -356, -166, -34], "900 K": [-620, -422, -229, -80]}, "seebeck_coefficient_by_axis_microvolt_per_K": {"best conducting": {"300 K": [-523, -327, -150, -58], "600 K": [-637, -440, -252, -124], "900 K": [-720, -523, -330, -172]}, "second": {"300 K": [-524, -328, -151, -49], "600 K": [-634, -437, -248, -122], "900 K": [-727, -530, -338, -190]}, "third": {"300 K": [-514, -318, -135, -24], "600 K": [-604, -406, -212, -69], "900 K": [-662, -464, -269, -106]}}, "conductivity_over_relaxation_time_1e18_per_ohm_m_s": {"300 K": [0.021, 0.2, 1.8, 10], "600 K": [0.015, 0.15, 1.4, 10], "900 K": [0.012, 0.12, 1.2, 9.9]}, "conductivity_over_relaxation_time_by_axis_1e18_per_ohm_m_s": {"best conducting": {"300 K": [0.033, 0.32, 2.9, 18], "600 K": [0.025, 0.25, 2.3, 18], "900 K": [0.02, 0.2, 2.0, 17]}, "second": {"300 K": [0.018, 0.18, 1.6, 9.6], "600 K": [0.014, 0.14, 1.3, 9.4], "900 K": [0.011, 0.11, 1.1, 9.6]}, "third": {"300 K": [0.011, 0.11, 0.97, 3.2], "600 K": [0.0074, 0.073, 0.66, 3.2], "900 K": [0.005, 0.049, 0.46, 2.8]}}, "fermi_level_above_the_conduction_band_bottom_eV": {"300 K": [-0.09, -0.03, 0.04, 0.2], "600 K": [-0.25, -0.13, 0.0, 0.18], "900 K": [-0.44, -0.26, -0.08, 0.14]}, "conductivity_mass_in_electron_masses": {"300 K": [1.4, 1.4, 1.5, 2.7], "600 K": [1.8, 1.9, 2.0, 2.8], "900 K": [2.3, 2.3, 2.4, 2.8]}, "seebeck_mass_in_electron_masses": {"300 K": [1.2, 1.2, 1.3, 1.7], "600 K": [1.4, 1.5, 1.5, 2.2], "900 K": [1.9, 1.9, 1.9, 2.5]}, "highest_power_factor_over_relaxation_time_1e10_W_per_m_K2_s": {"300 K": 4.0, "600 K": 14, "900 K": 29}, "doping_at_that_power_factor_per_cm3": {"300 K": 1e+20, "600 K": 1e+21, "900 K": 1e+21}, "seebeck_coefficient_at_that_power_factor_microvolt_per_K": {"300 K": -150, "600 K": -118, "900 K": -171}, "gap_of_these_bands_eV": 3.29}, "structure": {"cell": {"a": 3.855, "b": 3.982, "c": 10.274, "alpha": 89.59, "beta": 79.19, "gamma": 89.85}, "sites": [["Nb", "1a", 0, 0, 0], ["Nb", "1a", 0.3686, 0.1323, 0.2625], ["Mo", "1a", 0.2764, 0.1532, 0.6317], ["O", "1a", 0.1059, 0.0658, 0.8135], ["O", "1a", 0.238, 0.5828, 0.6315], ["O", "1a", 0.2877, 0.0742, 0.4492], ["O", "1a", 0.3681, 0.5784, 0.2603], ["O", "1a", 0.4761, 0.0607, 0.0486], ["O", "1a", 0.7226, 0.0939, 0.6315], ["O", "1a", 0.8936, 0.072, 0.2135], ["O", "1a", 0.9983, 0.5542, 0.0014]], "relaxed_in": "r²SCAN", "starting_structure": "a calculated one from the Alexandria database"}, "ground_state": {"method": "r²SCAN", "program": "dft", "energy_above_hull_meV_per_atom": 14, "magnetic_order": "none"}, "notes_on_the_results": {"notes": ["The bands are r²SCAN's, corrected by a fit to HSE06's own levels at 54 k-points. Near the edges the fit misses a point that is left out of it by about 3 meV, on average.", "The bands have a gap of 3.29 eV, against a gap of 2.33 eV in r²SCAN with spin–orbit coupling.", "Within 0.3 eV of their bottom, the conduction bands have minima at the zone-boundary point k = (0, 0, 0.5) (one valley) and at a point near k = (−0.12, 0.06, 0.25) (2 valleys, with one spin, 0.25 eV higher). Here k is in the reciprocal axes of the conventional cell. Valleys with a barrier of under 15 meV between them count as one. Where the coupling parts the spins, a valley that is named for a point may lie beside it. Where two bands cross, the interpolation can make the crossing look like a valley.", "The sums count the calculated bands' states within 1.2 eV of the band edges, with BoltzTraP2's limit on the Fermi function's argument (fd._FD_XMAX) set to 60. For the second set, our script finds the mean squared velocity at each energy in bins of 0.005 meV, on up to eight randomly shifted k-meshes.", "BoltzTraP2 interpolated the bands from 1,041 k-points that symmetry leaves distinct, and misses further points near the edges by about 1 meV. The crystal's lattice planes lie up to 10.1 Å apart, so each k-point near a band edge was put on a line of 12 across the zone, at right angles to those planes. As a check, the sums were repeated with lines of half as many, and with a Fourier series that is smoother from one line to the next, each time with other random shifts. That changes the given tables of Seebeck coefficients and conductivities by 1% or less, with a coefficient's size taken as at least 86 μV/K and at most 500.", "The highest power factor is sought among the dopings of 10¹⁷ to 10²¹ per cm³ that give the coefficient the carriers' own sign, and leave the Fermi level within 0.5 eV of the gap. At 600 and 900 K it is still rising at one of those limits."]}, "run_times": {"this_property": ["r²SCAN+SOC single point with band energies, 11 runs (11 atoms, 60 k-points): from 12 s (bands at 4 k-points) to 1.8 min (bands at 132 k-points) on 16 vCPUs, summing to 9.0 min.", "Gaussian-process model of a hybrid's correction to the bands, 3 runs: 2 to 3 s each on 4 vCPUs (AMD EPYC), summing to 8 s.", "HSE06+SOC single point with band energies, 2 runs (11 atoms, 30 k-points, light settings): 2.1 min (bands at 17 k-points) and 3.4 min (bands at 21 k-points) on 16 vCPUs.", "BoltzTraP2, band interpolation and Boltzmann transport, 3 runs (11 atoms, 22 bands): from 57 s (543 irreducible k-points) to 62 s (1,041 irreducible k-points) on 4 vCPUs (AMD EPYC), summing to 3.0 min.", "BoltzTraP2, band interpolation and search for valleys (11 atoms, 22 bands, 389 irreducible k-points): 11 s on 4 vCPUs (AMD EPYC).", "Together these used 4.1 vCPU-hours."]}}